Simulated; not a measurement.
{"step": "the O vacancy + H₂ → 2 H on its cations", "site": "a vacancy of O", "place": "3.1 Å into the amorphous La₂O₃ from interface 1, amorphous La₂O₃ under amorphous SiO₂", "stack": "amorphous La₂O₃ on amorphous SiO₂", "series": ["the reactions of one O vacancy (at O126, a vacancy of O) in a stack of amorphous La₂O₃ on amorphous SiO₂, by the reagent", "the step the O vacancy + H₂ → 2 H on its cations, at the O vacancy of amorphous La₂O₃ in a stack of amorphous La₂O₃ on amorphous SiO₂, by its depth at interface 1, amorphous La₂O₃ under amorphous SiO₂"], "model": "The clean cell has 195 atoms and is 11.0 × 11.0 Å in the plane. It repeats 13 Å of amorphous La₂O₃ and 13 Å of amorphous SiO₂, with no vacuum. The periodic stack has 13 Å of amorphous La₂O₃ and 13 Å of amorphous SiO₂, with two abrupt interfaces and no hydrogen. Both glasses were melted and quenched together, with walls to keep their cations from mixing, on the learned potential NEP89, and then annealed on the learned potential PET-MAD, while a restraint kept the layers from polarising along the normal. This one was chosen from 8 that r²SCAN relaxed, by their energies, gaps, built-in fields and odd coordinations. r²SCAN aged it by keeping whichever of 280 local disturbances lowered it, and relaxed its atoms and its period at a fixed area. It is one model of many possible local structures.", "method": "Plane-wave PAW DFT in our DFT code, with waves that fade out about a cutoff of 510 eV and end at 561, the one k-point (¼, ¼, ¼) and 0.01 eV of Gaussian smearing. A model of springs sketched routes for this step, with its possible partners and the sides from which they meet. PET-MAD and another learned potential followed those, and proposed 5 routes. The meta-GGA r²SCAN took a single point at each one's top, and relaxed the ends of each, with all atoms free in a fixed lattice. It ran a climbing-image nudged elastic band of five inner images on 2 of them, and the one with about the lowest top is given, with a preference for the named bonds and for low ends. The screened hybrid HSE06 then relaxed that route's ends and band again. The values in the double range-separated hybrid HISS are single points on HSE06's structures. The values in r²SCAN+rVV10 and the GGA RPBE are single points on r²SCAN's structures. The periodic images of each stage's fitted dipole are removed by this study's own model of layered dielectrics. Every functional's start, top and end were solved with a search for lower electronic states. This is one step at one site of one model, and another mechanism can be lower. The energies have no vibrations, tunnelling or temperature.", "known_errors": "Against 10 measured activation energies of H₂'s reaction with dangling bonds and of the H's loss, with zero-point terms, HSE06 was 0.35 eV off on average (16% of their size). That missed our marks, but beat predicting no change between like cases. The others' mean misses were: HISS 0.36 eV (17%), r²SCAN 0.39 eV (18%). At the Si and Ge of a channel, its barriers counted from H₂ in the gas were on average 0.33 eV too low (21%), and its energies to free an H atom 0.48 eV too high (18%). Some of the measured barriers count from H₂ dissolved in the oxide, which could move that first error by 0.1 eV (6%) either way. Those are all in Si, SiGe, SiC or SiO₂, and no other material's, passivant's or step's energy was checked. In 162 cases drawn at random, a wider search from another seed found a top over 0.1 eV lower in r²SCAN for 11, by up to 1.05 eV (65% of its barrier). In 124 cases, VASP's r²SCAN barrier on the same structures differed by 0.01 eV on average (0.9%). A site alone was relaxed once from the clean stack's structure, with no search for lower forms. ", "notes": ["The two paths differ in whether La3–O134, La15–H196, La16–O87 and La20–H197 change, so some of the functionals' spread may come from that.", "In HSE06, HISS, r²SCAN, r²SCAN+rVV10 and RPBE the start is lower with more unpaired spins than the path had, and has that state's energy, without a relaxation of its own.", "In HSE06, HISS, r²SCAN, r²SCAN+rVV10 and RPBE the top is lower with more unpaired spins than the path had, and has that state's energy, without a relaxation of its own.", "In r²SCAN the top's final energy lies 0.01 eV under an end's, which stands for it."], "conventions": "The reaction energy is the end's less the start's. Each is this route's own local minimum, with the reactants or the products side by side, and their lowest form can lie well under it. Atoms keep their numbers in the clean stack, but for added ones and the site's own H, which follow those, and z runs across the layers. Each near atom is given in one periodic image, so a bond may cross the cell's edge. An IAO charge is an atom's charge in our DFT code's intrinsic atomic orbitals.", "bonds_in_HSE06": {"broken": ["La20–H196", "H196–H197"], "formed": ["La1–H197", "La7–H196", "La12–H196", "La15–H196", "La16–O87", "La31–H197"]}, "barrier_eV": {"HSE06": 0.0, "HISS": 0.01, "r²SCAN": 0.0, "r²SCAN+rVV10": 0.0, "RPBE": 0.0}, "reverse_barrier_eV": {"HSE06": 2.62, "HISS": 2.78, "r²SCAN": 2.44, "r²SCAN+rVV10": 2.38, "RPBE": 2.3}, "reaction_energy_eV": {"HSE06": -2.62, "HISS": -2.78, "r²SCAN": -2.44, "r²SCAN+rVV10": -2.38, "RPBE": -2.3}, "agreement_of_the_functionals": {"spread_of_the_barrier": "0.01 eV, where HSE06's barrier is 0.00 eV", "all_give_the_reaction_energy_one_sign": true}, "paths": {"HSE06": {"note": "These energies are of the electronic state that the band followed. With the atoms unmoved, the search for lower states lowered the start by 0.16 eV and the top by 0.21 eV. Only the start, top and end were searched.", "distance_along_it_angstrom": [0.0, 0.9, 2.61, 3.3, 5.05, 6.93, 8.78], "uncorrected_energy_eV": [0.0, 0.06, -1.87, -1.94, -1.96, -2.47, -2.77], "lengths_angstrom": {"La1–H196": [2.88, 2.52, 2.27, 2.26, 2.29, 2.6, 2.8], "La1–H197": [2.85, 2.67, 2.56, 2.61, 2.45, 2.36, 2.35], "La7–H196": [6.07, 5.61, 4.89, 4.85, 4.34, 3.57, 2.51], "La12–H196": [3.21, 3.1, 3.58, 3.68, 2.93, 2.58, 2.77], "La15–H196": [5.24, 5.15, 5.46, 5.53, 4.91, 4.2, 2.72], "La16–O87": [3.22, 2.95, 2.84, 2.77, 2.8, 2.97, 2.89], "La20–H196": [2.76, 2.71, 2.62, 2.59, 3.27, 4.47, 5.92], "La31–H196": [4.46, 3.79, 2.41, 2.34, 2.46, 2.96, 4.35], "La31–H197": [4.68, 4.46, 4.74, 4.68, 3.76, 2.65, 2.54], "La34–H197": [3.6, 3.83, 4.1, 3.92, 2.51, 2.72, 3.16], "H196–H197": [0.76, 0.79, 2.36, 2.36, 2.44, 2.88, 3.82]}}, "r²SCAN": {"note": "These energies are of the electronic state that the band followed. With the atoms unmoved, the search for lower states lowered the start by 0.19 eV and the top by 0.24 eV. Only the start, top and end were searched.", "distance_along_it_angstrom": [0.0, 0.65, 2.05, 3.18, 4.78, 6.4, 7.96], "uncorrected_energy_eV": [0.0, 0.03, -1.34, -1.78, -1.91, -2.44, -2.64], "lengths_angstrom": {"La1–H196": [2.89, 2.61, 2.28, 2.28, 2.46, 2.69, 2.83], "La1–H197": [2.86, 2.74, 2.48, 2.68, 2.42, 2.35, 2.35], "La3–O134": [3.13, 3.13, 3.56, 3.87, 3.36, 3.0, 3.49], "La7–H196": [6.1, 5.73, 5.21, 4.61, 3.89, 3.42, 2.54], "La12–H196": [3.19, 3.12, 3.38, 3.16, 2.67, 2.58, 2.78], "La20–H196": [2.78, 2.7, 2.5, 2.93, 3.93, 4.67, 5.86], "La20–H197": [3.01, 2.98, 3.16, 2.73, 2.47, 2.67, 2.7], "La31–H196": [4.47, 3.94, 2.87, 2.42, 2.69, 3.16, 4.32], "La31–H197": [4.68, 4.54, 4.76, 4.7, 3.84, 2.61, 2.55], "La34–H197": [3.62, 3.79, 4.21, 4.08, 3.35, 2.86, 3.18], "H196–H197": [0.76, 0.77, 1.92, 2.51, 2.77, 3.01, 3.78]}}}, "hydrogen's_vibrations_in_r²SCAN": {"moving_atoms_with_all_others_held": ["H196", "H197"], "harmonic_modes_per_cm": {"start": [263, 347, 417, 575, 746, 4160], "top": ["81i", 300, 471, 515, 944, 3737], "end": [516, 579, 650, 717, 884, 1108]}, "zero_point_energy_to_add_eV": {"barrier": {"H": -0.034, "D": -0.024}, "reverse_barrier": {"H": 0.094, "D": 0.066}, "reaction_energy": {"H": -0.127, "D": -0.09}}}, "rates": {"about": "Estimates as (kT/h) exp(−barrier/kT), with any zero-point term above, and with no entropy or tunnelling. They are for atoms that already lie as at that end, so the supply of a reactant isn't in them. A barrier under 0.15 eV has none, nor has a path with no top between its ends, or an end that is held or that lies over a dip. The isotope ratio is from the harmonic partition functions of the modes above. An error of 0.1 eV is a factor of 18 at 125 °C, and of 6 at 400 °C.", "reverse at 125 °C": {"log10_per_second": {"HSE06": -21.4, "HISS": -23.5, "r²SCAN": -19.2, "r²SCAN+rVV10": -18.4, "RPBE": -17.4}, "spread_in_decades": 6.1, "rate_over_that_with_D_for_every_moving_H": 0.5}, "reverse at 400 °C": {"log10_per_second": {"HSE06": -7.2, "HISS": -8.4, "r²SCAN": -5.8, "r²SCAN+rVV10": -5.4, "RPBE": -4.8}, "spread_in_decades": 3.6, "rate_over_that_with_D_for_every_moving_H": 0.7}}, "electrons_in_HSE06": {"gap of amorphous La₂O₃, eV": 4.72, "start": {"iao_charges": {"H196": 0.01, "H197": 0.04, "La1": 0.92, "La31": 1.1, "La20": 1.14, "La34": 1.15}, "hirshfeld_spins": {"La7": 0.17, "La31": -0.16, "La1": -0.12, "La15": 0.11}, "localised orbitals over the valence edge of amorphous La₂O₃": [{"eV": 3.39, "spin": "up", "filling": 1.0, "largest_shares": {"La7": 0.16, "La12": 0.11, "La28": 0.11, "La1": 0.08}}, {"eV": 3.57, "spin": "down", "filling": 1.0, "largest_shares": {"La1": 0.18, "La31": 0.13, "La12": 0.09, "O70": 0.09}}, {"eV": 4.78, "spin": "down", "filling": 0.0, "largest_shares": {"La1": 0.14, "La31": 0.1, "La28": 0.07, "La7": 0.07}}]}, "top": {"iao_charges": {"H196": 0.0, "H197": -0.01, "La1": 0.87, "La31": 1.09, "La20": 1.14, "La34": 1.16}, "hirshfeld_spins": {"La7": -0.14, "La31": 0.14, "La1": 0.14, "La28": -0.13}, "localised orbitals over the valence edge of amorphous La₂O₃": [{"eV": 3.44, "spin": "up", "filling": 1.0, "largest_shares": {"H196": 0.26, "La1": 0.17, "La31": 0.13, "H197": 0.09}}, {"eV": 3.48, "spin": "down", "filling": 1.0, "largest_shares": {"La12": 0.12, "La28": 0.12, "La7": 0.1, "La1": 0.08}}, {"eV": 4.81, "spin": "up", "filling": 0.0, "largest_shares": {"La28": 0.11, "La31": 0.08, "La1": 0.07, "La12": 0.05}}]}, "end": {"iao_charges": {"H196": -0.32, "H197": -0.32, "La1": 1.06, "La31": 1.16, "La20": 1.17, "La34": 1.18}, "localised orbitals over the valence edge of amorphous La₂O₃": [{"eV": 0.14, "spin": "both", "filling": 1.0, "largest_shares": {"H197": 0.31, "H196": 0.14, "O89": 0.1}}, {"eV": 0.2, "spin": "both", "filling": 1.0, "largest_shares": {"H196": 0.4, "H197": 0.12}}, {"eV": 5.33, "spin": "both", "filling": 0.0, "largest_shares": {"H197": 0.08, "La12": 0.07, "La1": 0.07, "La31": 0.06}}]}}, "ends_in_HSE06": {"start": [{"atom": "H196", "bonds_angstrom": {"H197": 0.757, "La20": 2.756}, "bond_angles_degrees": [101.8]}, {"atom": "H197", "bonds_angstrom": {"H196": 0.757}}, {"atom": "La1", "bonds_angstrom": {"O167": 2.286, "O70": 2.342, "O64": 2.416, "O84": 2.503, "O157": 2.54}}, {"atom": "La31", "bonds_angstrom": {"O85": 2.323, "O142": 2.329, "O70": 2.457, "O158": 2.598, "O45": 2.818}}, {"atom": "La20", "bonds_angstrom": {"O178": 2.339, "O89": 2.366, "O146": 2.436, "O88": 2.537, "O73": 2.646, "O158": 2.69, "H196": 2.756}}, {"atom": "La34", "bonds_angstrom": {"O89": 2.286, "O190": 2.385, "O62": 2.387, "O63": 2.487, "O45": 2.562, "O64": 2.899}}], "end": [{"atom": "H196", "bonds_angstrom": {"La7": 2.511, "La15": 2.719, "La12": 2.766}, "bond_angles_degrees": [83.2, 99.4, 176.0]}, {"atom": "H197", "bonds_angstrom": {"La1": 2.355, "La31": 2.541, "La20": 2.725}, "bond_angles_degrees": [104.0, 106.3, 148.5]}, {"atom": "La1", "bonds_angstrom": {"O167": 2.295, "O70": 2.344, "H197": 2.355, "O64": 2.401, "O157": 2.529, "O84": 2.625}}, {"atom": "La31", "bonds_angstrom": {"O142": 2.335, "O85": 2.411, "O70": 2.447, "H197": 2.541, "O158": 2.616, "O45": 2.7}}, {"atom": "La20", "bonds_angstrom": {"O89": 2.339, "O178": 2.421, "O146": 2.481, "O88": 2.504, "O158": 2.624, "H197": 2.725, "O73": 2.804}}, {"atom": "La34", "bonds_angstrom": {"O89": 2.259, "O190": 2.399, "O62": 2.465, "O63": 2.499, "O45": 2.581, "O64": 2.846}}]}, "near_atoms_in_HSE06_angstrom": {"start": {"H197": [-0.31, 0.23, 0.13], "H196": [0.2, -0.04, -0.36], "O64": [-1.2, -0.33, 2.21], "La1": [0.41, -2.05, 1.69], "O88": [1.21, -0.54, -2.42], "O167": [2.34, -0.86, 1.4], "La20": [-1.27, -0.08, -2.7], "O166": [0.39, 2.66, 1.41], "O146": [-1.18, 2.2, -1.87], "O74": [2.74, 1.55, -0.12], "La4": [0.9, 3.14, -0.9], "La12": [3.19, -1.06, -0.92], "O89": [-2.94, -1.13, -1.4], "La34": [-3.63, -1.0, 0.78], "Si107": [-1.36, 0.61, 3.5], "O190": [-3.58, 1.39, 0.8], "O158": [-0.86, -2.69, -3.22], "O70": [-0.21, -4.23, 1.08], "La31": [-1.28, -4.17, -1.13], "O73": [0.13, 1.51, -4.28], "O45": [-2.99, -3.47, 1.0], "O134": [3.23, -2.68, -2.69], "O84": [2.01, -3.12, 3.29], "O157": [-0.44, -3.08, 3.84], "O178": [-3.16, -0.04, -4.07], "La15": [4.09, -2.02, 2.52], "O177": [2.45, 4.62, 0.0], "O62": [5.16, -1.81, 0.37], "O85": [0.01, 5.1, -1.99], "Si120": [0.99, -3.04, 4.57], "O63": [-4.66, -1.19, 3.03], "La7": [1.9, -5.4, 1.9], "O142": [-3.21, -5.47, -1.23], "O187": [4.55, -4.49, 2.57], "O87": [-3.15, -2.45, -6.71], "La16": [4.89, -3.25, -5.7]}, "top, those over 0.1 Å from the start": {"H197": [0.0, 0.0, 0.0], "H196": [0.11, -0.67, -0.41], "O88": [1.29, -0.51, -2.52], "O158": [-0.84, -2.61, -3.29], "O87": [-3.29, -2.49, -6.68], "La16": [5.0, -3.22, -5.75]}, "end, those over 0.1 Å from the start": {"H197": [-0.72, -1.74, -0.41], "H196": [2.61, -3.33, 0.6], "La20": [-1.27, -0.15, -2.55], "O89": [-3.14, -1.0, -1.43], "O70": [-0.11, -4.21, 1.02], "O134": [2.85, -2.83, -2.48], "O85": [0.11, 5.17, -1.99], "O87": [-3.33, -2.52, -6.68], "La16": [5.02, -3.25, -5.8]}}, "other_routes_in_r²SCAN": ["Its start relaxed to quite another structure and its end relaxed to the start's bonds, or most of the way.", "Its top lies 1.78 eV under the given one's, and in it H196–H197 doesn't change as named.", "Its start relaxed to quite another structure."], "run_times": ["r²SCAN relaxation in our DFT code (195 atoms): 94 s on 16 vCPUs (AMD EPYC).", "r²SCAN single point with a search for lower states in our DFT code, 7 runs (194 to 196 atoms): 114 to 930 s each on 16 vCPUs (AMD EPYC, Intel Xeon).", "sketches of the reaction's routes from a model of springs: 3 s on 2 vCPUs (AMD EPYC).", "searches for saddles and their ends with a learned potential, and not DFT (196 atoms): 27 s on one shared H100.", "r²SCAN single point in our DFT code, 5 runs (196 atoms): 47 to 211 s each on 16 vCPUs (AMD EPYC, Intel Xeon).", "r²SCAN relaxation of a reaction's end in our DFT code, 12 runs (194 to 196 atoms): 146 to 1,488 s each on 16 vCPUs (AMD EPYC, AMD EPYC 9755, Intel Xeon).", "search of the reaction's routes with the learned potential PET-MAD (196 atoms): 647 s on 16 vCPUs (AMD EPYC).", "r²SCAN elastic band in our DFT code, 2 runs (196 atoms): 1,134 to 1,167 s each on 16 vCPUs (AMD EPYC).", "HSE06 relaxation in our DFT code (195 atoms): 438 s on 16 vCPUs (AMD EPYC).", "HSE06 single point with a search for lower states in our DFT code (195 atoms): 28 s on one H200.", "HSE06 relaxation of a reaction's end in our DFT code, 2 runs (194 to 196 atoms): 664 to 856 s each on 16 vCPUs (AMD EPYC 9755, Intel Xeon).", "HSE06 relaxation of a reaction's end in our DFT code (196 atoms): 17 s on one H100.", "HSE06 elastic band in our DFT code (196 atoms): 4,137 s on 32 vCPUs (Intel Xeon).", "HSE06 single point with a search for lower states in our DFT code, 6 runs (194 to 196 atoms): 584 to 4,583 s each on 32 vCPUs (AMD EPYC, Intel Xeon).", "HISS single point with a search for lower states in our DFT code, 6 runs (194 to 196 atoms): 451 to 1,942 s each on 32 vCPUs (AMD EPYC, Intel Xeon).", "HISS single point with a search for lower states in our DFT code (195 atoms): 43 s on one H200.", "RPBE single point with a search for lower states in our DFT code, 7 runs (194 to 196 atoms): 106 to 1,547 s each on 16 vCPUs (AMD EPYC, AMD EPYC 9755, Intel Xeon, Intel Xeon 6975P-C).", "r²SCAN+rVV10 single point with a search for lower states in our DFT code, 7 runs (194 to 196 atoms): 246 to 1,048 s each on 16 vCPUs (AMD EPYC, AMD EPYC 9755, Intel Xeon).", "r²SCAN displacements of hydrogen in our DFT code, 3 runs (196 atoms): 384 to 592 s each on 16 vCPUs (AMD EPYC 9755, Intel Xeon, Intel Xeon 6975P-C)."]}